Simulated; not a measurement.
{"formula": "MnB4", "space_group": "Pnnm", "property": "a calculation that gave no result", "of": {"calculation": "a search for hops corrected by DFT", "settings": {"ion": "B", "by": "interstitial", "directions": 3}}, "method": {"name": "a search for hops corrected by DFT, for the crystal as relaxed in r²SCAN", "program": "UPET 0.3.1, and the DFT code"}, "notes": ["The remaining notes are on the crystal's structure and ground state.", "r²SCAN can give a metal moments that are too large, or that the real one lacks, and can choose the wrong order."], "structure": {"cell": {"a": 4.594, "b": 5.336, "c": 2.938}, "sites": [["Mn", "2a", 0, 0, 0], ["B", "4g", 0.1666, 0.3691, 0], ["B", "4g", 0.2345, 0.6835, 0]], "relaxed_in": "r²SCAN", "starting_structure": "a calculated one from the Materials Project"}, "ground_state": {"method": "r²SCAN", "program": "dft", "energy_above_hull_meV_per_atom": 0, "magnetic_order": "antiferromagnetic"}, "notes_on_the_results": {"notes": ["No barrier is given for interstitial B in all three directions, since DFT didn't settle the saddle in 10 steps from the learned potential's structure. The search ran in the learned potential PET-OMat, in a supercell of 80 atoms that repeats every 9.2 Å, with the crystal's lattice held. The interstitial is neutral, since the crystal is a metal. As the potential relaxes it in this supercell, without DFT, the interstitial can rest in several forms. Form A is a pair of B atoms 1.57 Å apart that share one B1 site. Form B, which is 0.07 eV higher, is at (0.41, 0.21, 0.00), with 6 B at 1.70 to 1.96 Å and 3 Mn at 2.13 Å. In r²SCAN, form A is the lowest, and form B is 0.03 eV higher. Energies are counted from the interstitial's lowest form, and the potential's values, in the same supercell, are in brackets. Those values, all of the potential's other figures below and the lengths of the hops come from structures that the potential relaxed and DFT didn't. The interstitial's hops calculated in r²SCAN are one from form A to form A, in which 3 atoms move together, by 1.70, 0.87 and 0.87 Å, with its saddle at 0.51 eV (0.67); one from form A to form A, in which 3 atoms move, but not in step, by 1.88, 0.87 and 0.80 Å, at 1.65 eV (0.57). DFT's steps broke off before they had settled the saddle at 1.65 eV, so that energy is only the last step's, and is no result. The potential's own energies, on structures that it relaxed and DFT didn't, give 0.67 eV in this supercell. DFT has no energy for the saddle that limits the path, so none of its figures counts as a value. In the supercell the potential has 0.57 eV for the saddle that limits its own easiest path, and on the same structures, with no atom moved, a second potential, MACE-MPA-0, has 0.28 eV."]}, "run_times": {"this_calculation": ["The learned potential PET-OMat, relaxations and nudged elastic bands for an interstitial's hops, then single points of the smaller cell in MACE-MPA-0 (81 atoms, at least 12 paths, minima and saddles relaxed again with 321 atoms): 20 min on 16 vCPUs (AMD EPYC).", "The learned potential PET-OMat, finite-difference Hessian to precondition DFT's steps, 4 runs (81 atoms): 61 to 78 s each on 4 vCPUs (AMD EPYC), summing to 4.4 min.", "r²SCAN single point, 29 runs (81 atoms, 96 k-points, spin-polarised): 2.0 to 5.9 min each on 16 vCPUs (AMD EPYC), summing to 1.8 h.", "r²SCAN single point, 7 runs (81 atoms, 96 k-points, spin-polarised): 1.7 to 2.2 min each on 16 vCPUs (AMD EPYC), summing to 13 min.", "Together these used 38 vCPU-hours."]}}